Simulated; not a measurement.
{"material": "amorphous SiO₂/largely crystalline HfO₂ with an oxide layer of 75% Nd and 25% Mo", "family": "dipole layers between amorphous silica and largely crystalline hafnia", "design": {"dopant": "Nd", "codopant": "Mo", "share": 25}, "added_cations_1e14_per_cm2": {"Mo": 1.81, "Nd": 5.44}, "method": "Learned potentials made this structure. NEP89 quenched the two films, and PET-MAD relaxed them, and then, with every mass set to 25 u, melted the middle of the stack at 5000 K, held it at 3200 K for 4.5 ps, cooled it to 1400 K in 9 ps and then to 100 K, and relaxed it. r²SCAN in our DFT code at 500 eV (PAW, Γ point, dipole correction) then relaxed it for up to 12 steps, towards 0.12 eV/Å. Atoms tagged 0 stayed where the potentials put them, and those tagged 2 moved as one body. The undoped stacks' and crystalline oxides' values were calculated beforehand in our DFT code, with the same PAW files. A threshold shift is the vacuum step of a blank, which is the same stack with a layer of HfO₂, less this stack's. The learned potential is poor for open 4f shells, so it melted La in place of Nd, and only the DFT relaxation tells the two apart. There Nd is trivalent, with its 4f electrons held in the core, so their levels are left out of the gap.", "check_against_measurements": "This method missed its check: for six elements, differences between mean shifts were 0.32 V off, where 0.25 was allowed and predicting no change gives 0.44. That supports a large change's direction, and not its size. The other quantities are unchecked. No measured shift was compared for Mo. No measured shift was compared for Nd.", "limits": "There is no silicon channel, gate metal or fixed charge, and the layer was put at the interface by hand. The potentials have no explicit long-range electrostatics. PET-MAD's energies favour large dipoles more than r²SCAN's do, so it probably exaggerates differences between layers. The slab's free faces can set its gap. The melt's height is fixed by an assumed volume for each oxide, which the added thickness mostly repeats.", "note": "This is one small glass. Its step scatters from glass to glass by 0.6 to 1.2 V, depending on the layer, so only the mean of many is a prediction. A state's shares are as our DFT code divides it among the atoms, and another division would give other shares.", "caution": "Some of these results are doubtful; see the notes after them.", "zero_of_the_shifts": "The blank only adds HfO₂ to HfO₂, which should shift nothing, yet its vacuum step lies 0.26 ± 0.05 V from that of the stack with no layer, for an unknown cause. So the zero of these shifts is unsure by about that much, and those from the blank were mostly more negative than the measured ones.", "threshold_shift_of_all_cells_V": {"mean": -0.444, "standard_error": 0.076, "cells": 126, "mean_from_the_stack_with_no_layer": -0.181}, "r2SCAN": {"vacuum_step_hafnia_less_silica_eV": -1.99, "slab_gap_eV": 3.15, "highest_filled_state_shares": {"O": 0.93, "Si": 0.04, "Hf": 0.0, "Mo": 0.0, "Nd": 0.03}, "lowest_empty_state_shares": {"O": 0.4, "Si": 0.01, "Hf": 0.01, "Mo": 0.56, "Nd": 0.02}, "threshold_shift_V": 0.963, "largest_force_left_eV_per_angstrom": 0.091, "dopants": {"Mo": {"effective_coordination_number": 4.22, "oxygen_bond_angstrom": 1.794, "share_of_its_oxygens_on_Si": 0.33, "share_of_its_oxygens_on_Hf": 0.22}, "Nd": {"effective_coordination_number": 5.84, "oxygen_bond_angstrom": 2.427, "share_of_its_oxygens_on_Si": 0.25, "share_of_its_oxygens_on_Hf": 0.64}}, "Si_O_Si_bridges": 43, "oxygens_on_one_Si": 10, "O_O_bonds": 0}, "structure_from_the_learned_potentials": {"cell_angstrom": [10.5, 10.5, 30.0], "elements": "O Si O Si O O O O O O Si O Si O O O O Si O Si O O O Si O O Si O O O O Si Si Si O O Si O Si O O O O O O O Si Si Si O Si O Si Si O Si O O O O Si O Si Si O O O O O O Si O O Hf O O O O O O O Hf O O Hf O O Hf Hf Hf Hf O O O O O Hf O O O O O Hf O Hf Hf Hf O Hf O Hf Hf O O O Hf O Hf Hf O O O O Hf O O O O O O Hf O O Hf O O Hf O O Hf Hf O O O Mo O O Mo O Nd O Nd Nd Nd O O Nd O O O O O O O O Nd O", "tags": "10001100010110110101101110011001111100011100111000100111100001000000010011211212221112221112221121211221212112211211211221221222211222112112221111111111111111111111111", "positions_angstrom": [[0.979, 3.495, 10.188], [8.499, 0.38, 6.598], [6.005, 5.307, 8.19], [9.253, 5.872, 7.133], [8.25, 1.899, 11.82], [6.956, 3.657, 10.112], [2.183, 1.842, 8.379], [8.112, 10.235, 8.041], [0.698, 2.908, 6.458], [8.278, 9.797, 11.797], [9.8, 2.844, 7.305], [10.148, 5.684, 10.407], [1.007, 2.066, 9.482], [5.594, 0.103, 7.572], [2.314, 5.48, 10.898], [6.883, 0.576, 13.745], [1.512, 9.627, 8.047], [7.22, 8.673, 11.216], [10.091, 1.973, 8.642], [9.479, 7.072, 9.955], [4.333, 4.052, 9.873], [7.318, 10.379, 5.586], [6.695, 1.136, 9.761], [3.752, 4.825, 11.182], [6.322, 8.273, 12.474], [7.854, 5.862, 6.3], [1.434, 7.113, 6.284], [7.857, 0.068, 16.621], [2.581, 8.316, 10.071], [1.994, 0.681, 6.018], [9.397, 4.352, 7.672], [1.335, 8.302, 11.17], [0.101, 1.482, 14.344], [0.832, 4.83, 11.078], [0.976, 7.223, 12.322], [3.533, 0.931, 12.284], [5.011, 2.874, 6.383], [5.503, 6.865, 6.083], [4.252, 7.87, 6.09], [8.143, 7.338, 10.873], [1.541, 9.578, 12.194], [1.279, 0.996, 10.639], [9.069, 6.907, 8.396], [4.816, 9.271, 5.375], [0.001, 8.312, 10.201], [6.506, 9.125, 9.806], [6.963, 2.228, 10.892], [2.5, 8.381, 8.439], [2.096, 2.129, 6.774], [8.59, 2.023, 6.576], [1.975, 0.644, 12.062], [5.71, 4.23, 5.802], [5.738, 3.947, 9.066], [9.892, 4.461, 13.811], [8.406, 4.774, 13.324], [8.172, 0.583, 12.802], [0.479, 4.464, 12.606], [1.685, 7.072, 7.903], [0.053, 6.23, 6.165], [9.991, 10.393, 6.292], [1.025, 9.971, 6.517], [4.566, 0.363, 17.282], [6.66, 10.376, 8.753], [6.28, 5.552, 6.589], [3.852, 8.416, 7.557], [5.303, 1.534, 5.501], [3.381, 3.003, 6.349], [5.571, 2.79, 7.928], [1.128, 8.597, 5.689], [10.0, 2.968, 14.491], [5.718, 0.02, 5.948], [2.946, 6.941, 5.598], [8.305, 7.601, 19.659], [4.98, 9.214, 18.501], [6.486, 9.248, 22.806], [6.351, 5.272, 18.773], [6.622, 10.309, 19.019], [6.484, 4.001, 22.807], [9.658, 8.057, 17.213], [8.237, 3.675, 24.618], [8.236, 8.926, 24.618], [4.734, 5.115, 23.1], [9.899, 0.119, 18.602], [1.169, 0.217, 20.941], [10.479, 2.007, 17.506], [9.985, 9.249, 22.802], [1.243, 1.233, 24.565], [8.235, 10.364, 23.092], [8.215, 9.219, 18.052], [2.896, 0.899, 20.253], [9.791, 1.106, 20.463], [9.988, 1.274, 22.611], [4.737, 1.233, 24.565], [2.982, 4.002, 22.808], [5.658, 2.546, 19.647], [3.676, 7.907, 17.377], [4.736, 10.363, 23.093], [4.703, 0.239, 20.927], [1.233, 3.673, 24.625], [0.251, 2.617, 19.506], [8.275, 10.404, 21.066], [6.485, 6.525, 22.616], [2.985, 7.779, 24.197], [8.303, 5.372, 21.011], [2.984, 2.526, 24.192], [4.669, 4.191, 19.218], [9.986, 2.528, 24.193], [8.932, 3.139, 17.11], [3.137, 7.1, 20.454], [1.231, 8.926, 24.619], [1.235, 5.113, 23.1], [9.976, 6.506, 20.425], [1.739, 8.111, 15.483], [2.988, 1.279, 22.605], [8.163, 2.027, 19.666], [1.444, 4.237, 19.221], [4.731, 3.673, 24.621], [6.664, 6.421, 20.36], [3.251, 1.906, 16.821], [9.988, 3.998, 22.806], [8.228, 1.236, 24.562], [1.577, 3.249, 17.307], [1.241, 6.485, 24.569], [1.234, 10.365, 23.092], [3.127, 9.239, 19.531], [2.99, 6.529, 22.613], [2.984, 9.253, 22.81], [9.985, 6.525, 22.615], [8.237, 6.485, 24.571], [8.049, 7.496, 14.782], [6.601, 1.087, 20.575], [6.483, 1.275, 22.606], [4.736, 8.922, 24.618], [6.486, 7.777, 24.197], [3.024, 5.629, 19.062], [1.09, 5.182, 20.99], [9.986, 7.781, 24.194], [4.799, 5.357, 20.97], [1.162, 7.675, 20.07], [6.483, 2.528, 24.19], [8.237, 5.115, 23.098], [4.735, 6.482, 24.575], [2.996, 5.549, 15.873], [2.989, 2.95, 19.856], [3.286, 7.206, 15.76], [3.698, 1.831, 14.828], [1.265, 1.479, 13.258], [4.438, 2.487, 13.243], [6.492, 8.31, 17.403], [8.902, 5.836, 16.869], [5.445, 3.643, 14.081], [10.265, 7.92, 14.086], [6.892, 2.024, 17.462], [6.537, 6.022, 13.188], [3.37, 3.655, 12.373], [10.332, 5.494, 18.688], [6.52, 9.196, 14.971], [10.244, 5.604, 14.967], [4.689, 7.478, 14.703], [9.49, 0.405, 13.784], [4.844, 5.773, 11.787], [4.562, 3.241, 17.357], [5.689, 2.255, 11.898], [5.088, 7.772, 20.047], [0.609, 0.991, 15.822], [1.281, 9.072, 18.048], [2.119, 0.841, 18.252]]}, "structure_after_r2SCAN": {"cell_angstrom": [10.5, 10.5, 30.0], "elements": "O Si O Si O O O O O O Si O Si O O O O Si O Si O O O Si O O Si O O O O Si Si Si O O Si O Si O O O O O O O Si Si Si O Si O Si Si O Si O O O O Si O Si Si O O O O O O Si O O Hf O O O O O O O Hf O O Hf O O Hf Hf Hf Hf O O O O O Hf O O O O O Hf O Hf Hf Hf O Hf O Hf Hf O O O Hf O Hf Hf O O O O Hf O O O O O O Hf O O Hf O O Hf O O Hf Hf O O O Mo O O Mo O Nd O Nd Nd Nd O O Nd O O O O O O O O Nd O", "tags": "10001100010110110101101110011001111100011100111000100111100001000000010011211212221112221112221121211221212112211211211221221222211222112112221111111111111111111111111", "positions_angstrom": [[1.002, 3.436, 10.212], [8.499, 0.38, 6.598], [6.005, 5.307, 8.19], [9.253, 5.872, 7.133], [8.395, 1.895, 11.649], [7.021, 3.677, 10.038], [2.183, 1.842, 8.379], [8.112, 10.235, 8.041], [0.698, 2.908, 6.458], [8.331, 9.776, 11.539], [9.8, 2.844, 7.305], [10.125, 5.622, 10.407], [1.003, 2.03, 9.47], [5.594, 0.103, 7.572], [2.281, 5.49, 10.829], [7.0, 0.526, 13.497], [1.512, 9.627, 8.047], [7.245, 8.638, 11.1], [10.091, 1.973, 8.642], [9.511, 7.031, 9.948], [4.339, 4.063, 9.856], [7.318, 10.379, 5.586], [6.681, 1.122, 9.76], [3.738, 4.877, 11.13], [6.383, 8.269, 12.389], [7.854, 5.862, 6.3], [1.434, 7.113, 6.284], [8.032, 0.149, 16.099], [2.616, 8.283, 10.057], [1.994, 0.681, 6.018], [9.397, 4.352, 7.672], [1.394, 8.265, 11.184], [0.237, 1.333, 14.138], [0.83, 4.783, 11.064], [1.029, 7.202, 12.337], [3.654, 1.004, 12.027], [5.011, 2.874, 6.383], [5.503, 6.865, 6.083], [4.252, 7.87, 6.09], [8.139, 7.264, 10.835], [1.726, 9.55, 12.152], [1.263, 0.902, 10.569], [9.069, 6.907, 8.396], [4.816, 9.271, 5.375], [0.04, 8.253, 10.228], [6.474, 9.075, 9.73], [7.062, 2.25, 10.811], [2.5, 8.381, 8.439], [2.096, 2.129, 6.774], [8.59, 2.023, 6.576], [2.108, 0.61, 11.919], [5.71, 4.23, 5.802], [5.738, 3.947, 9.066], [9.909, 4.336, 13.819], [8.375, 4.508, 13.422], [8.287, 0.536, 12.566], [0.453, 4.395, 12.583], [1.685, 7.072, 7.903], [0.053, 6.23, 6.165], [9.991, 10.393, 6.292], [1.025, 9.971, 6.517], [4.796, 0.584, 17.084], [6.66, 10.376, 8.753], [6.28, 5.552, 6.589], [3.852, 8.416, 7.557], [5.303, 1.534, 5.501], [3.381, 3.003, 6.349], [5.571, 2.79, 7.928], [1.128, 8.597, 5.689], [10.2, 2.829, 14.518], [5.718, 0.02, 5.948], [2.946, 6.941, 5.598], [8.564, 7.658, 19.059], [5.25, 9.372, 18.169], [6.777, 9.378, 22.253], [6.656, 5.489, 18.162], [6.944, 10.444, 18.534], [6.774, 4.131, 22.254], [9.879, 8.2, 16.619], [8.527, 3.805, 24.065], [8.526, 9.056, 24.066], [5.024, 5.246, 22.548], [10.114, 0.19, 18.112], [1.439, 0.346, 20.424], [10.518, 2.248, 16.947], [10.275, 9.379, 22.25], [1.533, 1.363, 24.013], [8.525, 10.494, 22.54], [8.485, 9.366, 17.516], [3.158, 0.948, 19.679], [10.084, 1.22, 19.903], [10.278, 1.405, 22.059], [5.027, 1.363, 24.012], [3.273, 4.132, 22.255], [5.998, 2.751, 19.127], [3.914, 8.026, 17.041], [5.027, 10.493, 22.541], [5.019, 0.335, 20.327], [1.524, 3.803, 24.073], [0.477, 2.778, 18.949], [8.562, 10.554, 20.539], [6.776, 6.655, 22.063], [3.275, 7.909, 23.645], [8.556, 5.496, 20.47], [3.275, 2.656, 23.64], [4.976, 4.351, 18.639], [10.276, 2.659, 23.641], [8.915, 3.409, 16.698], [3.29, 7.272, 19.894], [1.521, 9.056, 24.067], [1.526, 5.244, 22.548], [10.235, 6.612, 19.871], [1.945, 8.19, 15.208], [3.278, 1.409, 22.053], [8.465, 2.111, 19.055], [1.679, 4.382, 18.621], [5.021, 3.803, 24.069], [6.909, 6.552, 19.848], [3.474, 2.109, 16.57], [10.279, 4.128, 22.254], [8.519, 1.366, 24.01], [1.698, 3.346, 16.742], [1.532, 6.616, 24.017], [1.524, 10.495, 22.54], [3.319, 9.36, 19.084], [3.28, 6.659, 22.06], [3.274, 9.384, 22.258], [10.275, 6.655, 22.063], [8.528, 6.615, 24.018], [8.031, 7.326, 14.566], [6.907, 1.26, 20.031], [6.774, 1.406, 22.054], [5.027, 9.053, 24.066], [6.777, 7.907, 23.645], [3.296, 5.745, 18.571], [1.399, 5.33, 20.428], [10.276, 7.911, 23.642], [5.179, 5.378, 20.427], [1.35, 7.824, 19.449], [6.774, 2.658, 23.638], [8.528, 5.245, 22.545], [5.026, 6.612, 24.022], [3.093, 5.584, 15.718], [3.299, 3.007, 19.036], [3.46, 7.219, 15.495], [3.848, 1.778, 14.632], [1.444, 1.475, 13.127], [4.492, 2.557, 13.076], [6.672, 8.435, 17.006], [8.725, 5.87, 16.672], [5.409, 3.813, 13.889], [10.335, 7.752, 14.16], [7.013, 2.067, 16.959], [6.67, 5.96, 12.982], [3.338, 3.684, 12.269], [10.542, 5.576, 18.172], [6.593, 9.117, 14.643], [10.272, 5.524, 14.9], [4.874, 7.378, 14.436], [9.636, 0.334, 13.478], [4.835, 5.816, 11.733], [4.947, 3.416, 16.793], [5.822, 2.346, 11.844], [5.302, 7.884, 19.645], [0.65, 0.78, 15.61], [1.473, 9.282, 17.449], [2.292, 0.919, 17.795]]}, "notes_on_the_results": {"known_limit": "Where our DFT code holds a lanthanide's 4f shell in the core, it uses pslibrary's PAW files with an added f projector. That projector was set by agreement with VASP, so a repeat in VASP isn't wholly independent. "}, "run_times": ["melt and quench of 2 cells with the learned potential PET-MAD, 64 runs (167 atoms): 3,159 to 6,174 s each on 4 vCPUs (AMD EPYC).", "r²SCAN relaxation in our DFT code, 128 runs (167 atoms): 173 to 892 s each on 16 vCPUs (AMD EPYC, Intel Xeon).", "HSE06 single point in our DFT code, 4 runs (167 atoms): 528 to 905 s each on 16 vCPUs (AMD EPYC)."]}